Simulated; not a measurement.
{"formula": "MgSeO4", "space_group": "Cmcm", "property": "point defect", "of": {"defect": "Er on Mg's site"}, "method": {"name": "HSE06 supercell at one k-point, with the atoms held where r²SCAN left them after a search in PBEsol, and corrected for its size, with the 4f electrons of Er held in the core, as many as Er³⁺ has", "program": "VASP 6.6.1, with our DFT code for the band gap and the permittivities, and pydefect 0.10.1 for the correction", "known_error": "This sort of defect wasn't checked systematically, but donors' levels deeper than 0.1 eV were 0.3 eV from measured ones on average, and anion vacancies' 0.5 eV; any level at which the 4f shell of Er gains or loses an electron is missing, and so is any charge that needs one."}, "notes": ["Charges from +1 to −1 were calculated, in a supercell of 96 atoms whose images lie 10.9 Å apart. There, at one mean-value k-point, away from Γ, VASP relaxed twelve defect structures with PBEsol, and then, with r²SCAN, the best at each charge that the defect held. A relaxation stops, often at its first step in the second functional, once it is predicted to gain under 4 meV more in the first or 8 meV in the second, and that gain is counted. One that runs out of steps may have up to 50 meV left. The size correction (after Kumagai and Oba) uses a static permittivity of 5.5 to 9.4 by axis.", "This Er has its usual valence at a charge of +1, so at −1 the last electrons may be trapped on the host's atoms beside it. Only the nearest neighbours are listed, so longer bonds may be left out.", "The remaining notes are on the crystal's structure and ground state.", "The gap in r²SCAN is typically 20 to 30% too narrow, by our tests."], "caution": "Some of these results are doubtful; see the notes after them.", "structure": {"cell": {"a": 5.441, "b": 8.197, "c": 6.504}, "sites": [["Mg", "4a", 0, 0, 0], ["Se", "4c", 0, 0.3517, 0.25], ["O", "8f", 0, 0.2444, 0.0406], ["O", "8g", 0.2472, 0.4717, 0.25]], "relaxed_in": "r²SCAN", "starting_structure": "a calculated one from the Materials Project"}, "values": {"host_band_gap_eV": 5.34, "stable_charges": [1, -1], "transition_levels": [{"charges": "+1/-1", "above_valence_band_eV": 4.03, "below_conduction_band_eV": 1.32}]}, "ground_state": {"method": "r²SCAN", "program": "our DFT code", "energy_above_hull_meV_per_atom": 0, "magnetic_order": "none"}, "notes_on_the_results": {"notes": ["VASP then ran HSE06 on three of the defect's structures and on the perfect cell, with the atoms held. Those are the states that were stable in r²SCAN or might become so, and the hybrid hasn't tested any other charge. The valence-band top is the perfect cell's highest level, moved by r²SCAN's step from its k-point to the true top, and the gap of 5.3 eV is HSE06's by our DFT code.", "As the Fermi level rises through the gap, the defect's charge goes from +1 to −1. (+1/−1) lies 4.03 eV above the valence-band top and 1.32 eV below the conduction-band bottom. It takes more than one electron at once (negative U), and there the charge 0 lies 0.42 eV higher.", "Counting from the valence-band top, the study from r²SCAN's energies, in the same gap, has (+1/0) at 3.52 eV; (0/−1) unsettled at 4.25 eV. That study's energy at a charge of 0 isn't plain r²SCAN's, whose self-interaction tends to spread a carrier. The trapped electron's energy is taken from its orbital, as calculated in the same structure without that carrier. Not all of that study's levels are settled.", "At a charge of +1, it has 6 O at 2.16 to 2.24 Å, where Mg had 6 O at 2.02 to 2.14 Å. At a charge of −1, it has 7 O at 2.19 to 2.38 Å, where Mg had 6 O at 2.02 to 2.14 Å, and lies 0.5 Å off the site, and one O atom has moved 1.5 Å off its site.", "At a charge of −1, HSE06 leaves a force of 0.9 eV/Å, net of any in the perfect cell, on an atom, so that state might gain up to some tenths of an eV by relaxing. With self-interaction taken out, the study in r²SCAN traps an electron 1.82 eV from the conduction-band bottom, at a charge of 0. Methods can differ by half an eV or more on such a carrier, even on one structure.", "The 4f electrons of Er are held in the core, so any band edge, level or trapping that they would bring is left out. At a charge of −1 the extra electrons spread widely from each of the search's usual starting structures that settled in PBEsol, whose conduction band lies too low. So four distorted starting structures were relaxed again at a k-point where that band lies 0.49 eV higher. The lowest structure that kept those electrons localised was relaxed in r²SCAN at the usual k-point, and kept them there too.", "HSE06 often makes so wide a gap too narrow, by a few tenths of an eV or, in the widest, by over 2 eV, so levels may lie further from one edge or both than is given, and one just inside the true gap may be missed."]}, "run_times": {"this_property": ["Our DFT code, r²SCAN single point (12 atoms, 60 k-points): 7 s on 4 vCPUs (AMD EPYC).", "Our DFT code, HSE06 single point with band energies (12 atoms, 45 k-points, bands at 2 k-points): 25 s on 16 vCPUs (AMD EPYC).", "Our DFT code, r²SCAN single point with band energies (12 atoms, 180 k-points, bands at 4 k-points): 11 s on 4 vCPUs (AMD EPYC).", "Our DFT code, r²SCAN DFPT Γ-point phonons, permittivity and Born charges with their ground state (12 atoms, 60 k-points, further k-points of its own for the field's response): 22 s on 16 vCPUs (AMD EPYC).", "pydefect, finite-size charge corrections, 20 runs: 2 to 4 s each on 4 vCPUs, summing to 51 s.", "Its runs, timed or not, include those on the perfect crystal, and the semilocal search for the defect's structures."]}}